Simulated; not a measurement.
{"formula": "SmCo4B", "space_group": "P6/mmm", "property": "magnetic ground state among collinear orders", "method": {"name": "r²SCAN", "program": "our DFT code", "known_error": "On metals of V to Ni other than oxides and halides in our tests, it told rightly whether a magnet has a net moment or is an antiferromagnet in 82 of 96, made strong magnets' net moments 14% too large on average, and gave moments to 13 of 22 that have no magnetic order. Its competing phases and elements may have used one too. Put on one zero, their energies agreed within 0.13 meV per atom in nine of ten, but about one magnetic run in fifty ended in another state."}, "notes": ["The moments are spins alone, and a site's is that within a sphere whose radius is about 0.4 of its atom's shortest bond.", "A label such as Sm1 counts that element's sites, in the structure's order.", "Moments that are too large can reverse the polarisation's sign, as they do in iron.", "Sm is calculated as trivalent, with its 4f electrons held in the core, so their moment and levels are left out. Its PAW file is pslibrary's, regenerated with an added f projector that was set by agreement with VASP.", "r²SCAN puts the magnetic metals Cr, Fe and Co too low in energy beside many of their compounds, so one that has been made can seem unstable, most of all where that element is among its competing phases.", "In our tests r²SCAN made most magnetic metals' net moments too large, a few by over half. A weak moment can be several times too large, and even a large one may not be real."], "caution": "Some of these results are doubtful; see the notes after them.", "values": {"magnetic_order_without_4f_moments": "ferromagnetic", "kind_of_order_is_decided_in_this_method": false, "net_moment_without_4f_moments_μB_per_formula_unit": 4.4, "magnetisation_without_4f_moments_T": 0.68, "site_moments_without_4f_moments_μB": {"Sm1": -0.19, "Sm2": -0.19, "Co1": 1.92, "Co2": [1.31, 1.03], "B": -0.08}, "spin_polarisation_at_fermi_level_percent_without_4f_moments": -29, "list_of_orders": [{"order": "parallel spins with another filling of the orbitals", "energy_meV_per_magnetic_atom": -6.9}, {"order": "parallel spins", "energy_meV_per_magnetic_atom": 0}, {"order": "spins opposed in none of the Co1–Co2 pairs at 2.43 Å, none of the Co2–Co2 pairs at 2.53 Å and all at 2.89 Å", "energy_meV_per_magnetic_atom": 2.5}]}, "structure": {"cell": {"a": 5.067, "c": 6.77}, "sites": [["Sm", "1a", 0, 0, 0], ["Sm", "1b", 0, 0, 0.5], ["Co", "2c", "1/3", "2/3", 0], ["Co", "6i", 0.5, 0, 0.2867], ["B", "2d", "1/3", "2/3", 0.5]], "relaxed_in": "r²SCAN", "starting_structure": "a calculated one from the Materials Project"}, "ground_state": {"method": "r²SCAN", "program": "our DFT code", "energy_above_hull_meV_per_atom": 60}, "notes_on_the_results": {"notes": ["By their coarse meshes of k-points, the list's energies can be several meV off.", "The polarisation is averaged over about 0.1 eV, and is negative since it favours the minority spin.", "The magnetic order is undecided, since no other order was obtained on this structure. The values are for the one that reached it.", "This is the lowest state found from 25 collinear starts. The list's distances and energies, per Co, are from rougher runs with fewer k-points, on the structure to which parallel spins first relaxed. The lowest of them is this state. The list leaves out further states, from +59 up.", "Parallel spins gain 11.6 meV per Co by a distortion that changes the crystal's symmetry, to which an opposed start led. No other order was obtained there, so none is compared with it.", "A distortion to a lower symmetry strains the crystal by up to 1.4% and shifts atoms by up to 0.03 Å, which is averaged out in the structure that is given."]}}